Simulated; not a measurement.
{"formula": "CH7N5O3", "space_group": "P-1", "property": "refractive index and optical absorption", "method": {"name": "r²SCAN+rVV10 by independent particles, moved to HSE06's gap, without excitons, local fields, phonons or spin–orbit coupling", "program": "dft", "known_error": "In our tests on three crystals of molecules or rare-gas atoms the refractive index was 6 to 9% too high, partly because their relaxed cells are denser than the measured ones."}, "notes": ["Local fields, which are strong in a molecule or a molecular ion, would lower the index most along its bonds, and can halve the birefringence, though they hardly changed a carbonate's.", "The nitrate ion also absorbs light near 4.1 eV, by an excitation within the ion, which a band gap leaves out (in water at 303 nm: Holliman et al., 2017, Sci. Rep. 7, 11105).", "The onsets rest on HSE06's gap, which is too narrow in such crystals, and leave out excitons, which lower a real edge and so take back much of that error, or reverse it. In our two tests, that gap lay 0.3 and 0.4 eV above the measured edge of absorption.", "Coordinates of k are in the reciprocal axes of the conventional cell.", "The remaining notes are on the crystal's structure and ground state.", "In a crystal of molecules, the gap in r²SCAN+rVV10 was typically 35 to 45% narrower than by G₀W₀ in our tests."], "values": {"refractive_index_at_long_wavelengths": 1.62, "electronic_permittivity": 2.63, "refractive_index_at_589_nm": 1.64, "refractive_index_at_589_nm_by_polarisation": {"at 29° from b": 1.43, "at 62° from b": 1.73, "at 33° from c": 1.75}, "birefringence_at_long_wavelengths": 0.295, "birefringence_at_589_nm": 0.315, "abbe_number": 44, "onset_of_direct_absorption_at_1_per_μm_eV": 5.39, "onset_above_band_gap_eV": 0.18, "onset_of_direct_absorption_at_10_per_μm_eV": 5.49, "direct_absorption_at_589_nm_per_μm": 0, "efficiency_of_an_ideal_solar_cell_0.5_μm_thick_by_direct_absorption_percent": 0.0}, "structure": {"cell": {"a": 5.97, "b": 6.949, "c": 7.475, "alpha": 101.88, "beta": 111.02, "gamma": 102.3}, "sites": [["C", "2i", 0.0943, 0.3146, 0.063], ["H", "2i", 0.0462, 0.6694, 0.7233], ["H", "2i", 0.1188, 0.9117, 0.2099], ["H", "2i", 0.1264, 0.2844, 0.6625], ["H", "2i", 0.2448, 0.8462, 0.957], ["H", "2i", 0.2855, 0.1379, 0.7656], ["H", "2i", 0.3307, 0.5544, 0.3106], ["H", "2i", 0.4397, 0.5059, 0.1235], ["O", "2i", 0.2419, 0.6835, 0.5229], ["O", "2i", 0.3803, 0.1593, 0.4388], ["O", "2i", 0.4915, 0.9431, 0.7906], ["N", "2i", 0.0459, 0.2065, 0.876], ["N", "2i", 0.083, 0.7286, 0.8697], ["N", "2i", 0.2195, 0.2592, 0.7948], ["N", "2i", 0.3131, 0.4605, 0.1795], ["N", "2i", 0.4517, 0.8228, 0.6246]], "relaxed_in": "r²SCAN+rVV10", "starting_structure": "a measured one from the Crystallography Open Database"}, "ground_state": {"method": "r²SCAN+rVV10", "program": "dft", "energy_above_hull_meV_per_atom": 334, "magnetic_order": "none"}, "notes_on_the_results": {"notes": ["Every transition is moved up by 1.32 eV, which makes the least direct gap 5.32 eV, as in HSE06. The band gap in HSE06 is 5.20 eV, and without phonons nothing is absorbed between the two.", "The transition across r²SCAN+rVV10's least direct gap, at the zone-boundary point k = (0.5, −0.5, 0), is forbidden or nearly so: its Kane energy 2|p|²/m is under 0.01 eV. The first transition at that point whose mean Kane energy is 1 eV or more lies 1.54 eV higher.", "Some polarisation reaches 1 per μm at 5.36 eV, and at 5.44 eV all of them do, a spread of 0.08 eV. The first polarisation lies at 47° from b and the last at 53° from c, 87° apart.", "Up to 12 eV, the mean ε₂, smoothed by 0.1 eV, has peaks of 0.64 at 5.6 eV, 0.40 at 6.4 eV, 6.1 at 7.0 eV and 3.2 at 8.1 eV.", "The remaining notes are on the crystal's structure and ground state.", "Its volume ends 7% smaller than in the measured structure from which it began. The calculation leaves out thermal and zero-point expansion."]}, "run_times": {"this_property": ["HSE06 single point with band energies (32 atoms, 24 k-points, bands at 4 k-points): 15 s on 16 vCPUs (AMD EPYC).", "r²SCAN+rVV10 single point with independent-particle optics (32 atoms, 72 k-points, 36-point k-mesh for the optics, 125 bands, k·p interpolation between the k-points): 18 s on 16 vCPUs (AMD EPYC).", "r²SCAN+rVV10 single point with independent-particle optics (32 atoms, 72 k-points, 1 k-point for the optics, 47 empty bands): 18 s on 16 vCPUs (AMD EPYC).", "Together these used 14 vCPU-minutes."]}}